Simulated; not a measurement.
{"formula": "NiTi3Te6", "space_group": "R-3", "property": "plasma frequency and Fermi velocity", "method": {"name": "r²SCAN", "program": "The DFT code and BoltzTraP2 26.3.1", "known_error": "In our tests on 28 metals, its plasma frequencies missed the measured ones by 13% in the median and were mostly too high, most of all in the magnets Fe and FeSn, at 1.7 and 2.6 times the measured."}, "notes": ["BoltzTraP2 interpolated the bands from 464 irreducible k-points. The sums over the Fermi surface are at 300 K, without spin–orbit coupling. The plasma frequency is Drude's, unscreened. All electrons are taken to have one mean free path λ, which isn't calculated. Correlations that make electrons heavier are left out.", "These are the figures of the magnetic order that is given, and can change much with that order.", "The remaining notes are on the crystal's structure and ground state.", "r²SCAN can give a metal moments that are too large, or that the real one lacks, and can choose the wrong order."], "values": {"plasma_frequency_eV": 1.99, "rms_fermi_velocity_1e5_m_per_s": 2.94, "resistivity_times_mean_free_path_1e-16_ohm_m2": 41.2, "lowest_plasma_frequency_eV": 1.7, "highest_plasma_frequency_eV": 2.12, "resistivity_times_mean_free_path_along_best_axis_1e-16_ohm_m2": 37.2, "resistivity_times_mean_free_path_along_worst_axis_1e-16_ohm_m2": 52.4, "spin_polarisation_of_current_percent": -15}, "structure": {"cell": {"a": 6.663, "c": 19.194}, "sites": [["Ni", "3a", 0, 0, 0], ["Ti", "3b", 0, 0, 0.5], ["Ti", "6c", 0, 0, 0.1657], ["Te", "18f", 0.0002, 0.3351, 0.9206]], "relaxed_in": "r²SCAN", "starting_structure": "a calculated one from the Open Quantum Materials Database"}, "ground_state": {"method": "r²SCAN", "program": "dft", "energy_above_hull_meV_per_atom": 63, "magnetic_order": "ferrimagnetic"}, "notes_on_the_results": {"notes": ["The plasma frequency is 2.12 eV in the ab plane and 1.70 along c, with a root mean square of 1.99.", "The resistivity times λ is 37.2 × 10⁻¹⁶ Ω m² in the ab plane and 52.4 along c, with a harmonic mean of 41.2.", "The mean plasma frequency is 1.30 eV for the majority spin and 1.51 eV for the minority spin, which add in squares. In these sums the two spins have 0.33 and 0.11 states per eV and atom, with root-mean-square velocities of 2.21 and 4.49 × 10⁵ m/s. With one relaxation time, the current's spin polarisation is 15%, in favour of the minority spin."]}, "run_times": {"this_property": ["r²SCAN single point with band energies, 5 runs (10 atoms, 432 k-points, spin-polarised): from 29 s (bands at 60 k-points) to 77 s (bands at 320 k-points) on 16 vCPUs (AMD EPYC), summing to 3.8 min.", "BoltzTraP2, band interpolation and Boltzmann transport, 3 runs (10 atoms, 14 bands): from 7 s (60 irreducible k-points) to 7 s (464 irreducible k-points) on 4 vCPUs (AMD EPYC), summing to 21 s.", "Together these used 62 vCPU-minutes."]}}